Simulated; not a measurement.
{"formula": "Na2Rh2SnO6", "space_group": "C2/m", "property": "relaxed structure and formation energy", "method": {"name": "r²SCAN", "program": "dft", "known_error": "On oxides and halides in our tests, it missed measured formation enthalpies by 0.07 eV per atom and volumes by 1% on average. Its competing phases and elements may have used any of our builds. Put on one zero, their energies agreed within 0.13 meV per atom in nine of ten, but about one magnetic run in fifty ended in another state."}, "notes": ["A learned potential took the relaxation's first steps, and DFT finished it. No distortion of lower symmetry was looked for, except any that an order of spins or orbitals brings, so the crystal may be unstable against one.", "The values with spin–orbit coupling rest on a further run, with no atom moved. All the others leave it out.", "The hull is built from a list of measured and predicted phases of these elements, in the same method. Most of those were relaxed by a learned potential and then loosely by DFT, which in a few left the potential's cell as it was.", "In our tests the cohesive energies of 22 transition metals missed by 0.4 eV per atom on average, and a compound carries its elements' errors in proportion.", "A label such as O1 counts that element's sites, in the structure's order.", "The formation energy is relative to bcc Na, fcc Rh, grey Sn and O₂ molecules.", "Our list of phases has no other structure of this formula, so none was compared.", "In our tests on compounds of Rh, Ir, Pd, Pt or Au with oxygen or a halogen, the gap in r²SCAN was typically 30 to 50% narrower than HSE06's, which may itself be too wide."], "structure": {"cell": {"a": 5.345, "b": 9.353, "c": 5.719, "beta": 109.93}, "sites": [["Na", "4g", 0, 0.1734, 0], ["Rh", "4h", 0, 0.334, 0.5], ["Sn", "2c", 0, 0, 0.5], ["O", "4i", 0.2606, 0, 0.303], ["O", "8j", 0.2357, 0.171, 0.6943]], "relaxed_in": "r²SCAN", "before_relaxation": {"source": "a calculated one from the Alexandria database", "space_group": "C2/m", "cell": {"a": 5.43, "b": 9.503, "c": 5.83, "beta": 110.16}, "sites": [["Na", "4g", 0, 0.1733, 0], ["Rh", "4h", 0, 0.334, 0.5], ["Sn", "2c", 0, 0, 0.5], ["O", "4i", 0.2615, 0, 0.3045], ["O", "8j", 0.237, 0.172, 0.6926]]}}, "values": {"formation_energy_eV_per_atom": -1.48, "energy_above_hull_meV_per_atom": 12, "cohesive_energy_eV_per_atom": 4.51, "band_gap_eV": 2.09, "gap_is_direct": false, "least_direct_gap_eV": 2.17, "density_g_per_cm3": 5.76, "volume_Å3_per_atom": 12.22, "magnetic_order": "none", "formation_energy_with_spin_orbit_eV_per_atom": -1.48, "band_gap_with_spin_orbit_eV": 2.08, "least_direct_gap_with_spin_orbit_eV": 2.15, "dimensions_of_bonding": 3, "is_polar": false, "nearest_neighbours_Å": {"Rh–O": 2.05, "Sn–O": 2.07, "Na–O": 2.34}, "neighbours": {"Na": "6 O (2 at 2.34, 2 at 2.44 and 2 at 2.48 Å) [NaO₆ octahedron, angles 78 to 103°]", "Rh": "6 O (2 at 2.05, 2 at 2.07 and 2 at 2.08 Å) [RhO₆ octahedron, angles 82 to 98°]", "Sn": "6 O (2 at 2.07 and 4 at 2.10 Å) [SnO₆ octahedron, angles 81 to 99°]", "O1": "1 Sn at 2.07 Å, 2 Rh at 2.08 Å and 2 Na at 2.44 Å", "O2": "2 Rh at 2.05 and 2.07 Å, 1 Sn at 2.10 Å and 2 Na at 2.34 and 2.48 Å"}, "shortest_distances_of_other_pairs_Å": {"Na–Na": 3.03, "Rh–Sn": 3.09, "Rh–Rh": 3.1, "Na–Rh": 3.18, "Na–Sn": 3.29}, "lowest_mixture_of_other_formulas": [{"formula": "NaRhO2", "space_group": "R-3m", "share_of_atoms": 0.727, "formation_energy_eV_per_atom": -1.351, "structure_is_from": "the Materials Project"}, {"formula": "SnO2", "space_group": "P4_2/mnm", "share_of_atoms": 0.273, "formation_energy_eV_per_atom": -1.869, "structure_is_from": "the Materials Project"}], "energy_above_that_mixture_meV_per_atom": 12}, "notes_on_the_results": {"notes": ["Through its 6 O, Na shares edges with 3 Na, 4 Rh and 2 Sn, and corners with 4 Rh and 2 Sn. Through its 6 O, Rh shares edges with 4 Na, 3 Rh and 3 Sn, and corners with 4 Na. Through its 6 O, Sn shares edges with 4 Na and 6 Rh, and corners with 4 Na.", "No moments survive from a start with parallel spins.", "The band gap is indirect, from the zone-boundary point k = (0, 1, 0.5) to a point near k = (0.71, 0, −0.29). The least direct gap lies at a point near k = (0.21, 1, 0.31). Here k is in the reciprocal axes of the conventional cell."]}, "run_times": {"relaxation_and_ground_state": ["The learned potential PET-MAD, first guess at the structure, which DFT may not use (11 atoms): 17 s on 4 vCPUs (AMD EPYC).", "r²SCAN single point, 3 runs (11 atoms): from 10 s (80 k-points, spin-polarised) to 34 s (294 k-points) on 4 vCPUs (Intel Xeon), summing to 54 s.", "r²SCAN relaxation (11 atoms, 80 k-points, 6 steps): 13 s on 4 vCPUs (AMD EPYC).", "r²SCAN single point with band energies (11 atoms, 80 k-points, bands at 152 k-points): 8 s on 16 vCPUs (AMD EPYC).", "r²SCAN single point with band energies (11 atoms, 80 k-points, bands at 26 k-points): 18 s on 4 vCPUs (Intel Xeon).", "r²SCAN+SOC single point with band energies (11 atoms, 45 k-points, bands at 12 k-points): 6 s on 16 vCPUs (AMD EPYC).", "Together these used 11 vCPU-minutes."]}}